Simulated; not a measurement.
{"formula": "Cr3O8", "space_group": "C2/m", "property": "orbital make-up of the electronic states", "method": {"name": "r²SCAN+U+rVV10 (U = 1 eV on Cr), with Löwdin's projections of the states", "program": "our DFT code", "known_error": "In our tests on eleven compounds of Cr to Ni, VASP's U, which acts on other orbitals than our DFT code's, gave the d states 1 to 9 points more of the valence edge, in one made the lowest empty state another band's, and moved the d states' centre up by up to 0.4 eV and the anion's p down by up to 0.6 in the five where those were compared, while another choice of orbitals often changes a share by 10 to 60% of itself."}, "notes": ["Our DFT code projects the states on free atoms' orbitals, made orthogonal by Löwdin's method, and our own script averages over energy, so counts and shares are approximate.", "A shell's centre is the mean energy of the middle 80% of its filled states, over all its element's atoms, and its marks are the means around their 10% and 90% points. Its count includes its share of the bonds, so a formally empty shell has one too.", "What a shell has below the lowest energy that is counted, as in the 2s bands of N, O and F, is left out, so its count can be short.", "Energies are from the valence-band top, and states are counted down to −12 eV. A shell may have gaps between its marks, so its centre is a mean and needn't be a level. Weight in a distant band can pull a mark far out, and the centre too.", "The U lowers the filled states of the shell that it acts on and raises the empty ones, so these figures depend on its size.", "The shares of the highest filled and the lowest empty state are means over any states that are degenerate with them. Those within 0.3 eV can differ, since a flatter band nearby can outweigh that state.", "The rest of the states lies in shells that aren't named, such as most elements' outer s, or in no orbital, as between the atoms. Most metals' empty p shells aren't projected on, so their neighbours' counts and shares take in part of that weight.", "The remaining notes are on the crystal's structure and ground state.", "r²SCAN+U+rVV10 can choose the wrong magnetic order, or give one to a crystal that really has none."], "caution": "The crystal's structure or ground state is in some doubt; see the notes after the results.", "values": {"filled_shells": {"Cr 3d": {"electrons_per_atom": 3.9, "centre_eV": -3.84, "lower_mark_eV": -5.3, "upper_mark_eV": -1.1}, "O 2p": {"electrons_per_atom": 4.6, "centre_eV": -2.75, "lower_mark_eV": -5.1, "upper_mark_eV": -0.7}}, "shares_within_0.3_eV_of_the_valence_band_top_percent": {"O 2p": 60, "Cr 3d": 37, "the rest": 3}, "shares_within_0.3_eV_of_the_conduction_band_bottom_percent": {"Cr 3d": 62, "O 2p": 35, "the rest": 3}, "shares_of_the_highest_filled_state_percent": {"O 2p": 51, "Cr 3d": 45, "the rest": 4}, "shares_of_the_lowest_empty_state_percent": {"Cr 3d": 63, "O 2p": 34, "the rest": 4}}, "structure": {"cell": {"a": 8.709, "b": 5.363, "c": 5.848, "beta": 89.1}, "sites": [["Cr", "2a", 0, 0, 0], ["Cr", "4i", 0.3539, 0, 0.259], ["O", "4i", 0.2157, 0, 0.0717], ["O", "4i", 0.2902, 0, 0.5103], ["O", "8j", 0.035, 0.2451, 0.7798]], "relaxed_in": "r²SCAN+U+rVV10 (U = 1 eV on Cr)", "starting_structure": "a calculated one from the Materials Project"}, "ground_state": {"method": "r²SCAN+U+rVV10", "program": "our DFT code", "energy_above_hull_meV_per_atom": 99, "magnetic_order": "antiferromagnetic"}, "notes_on_the_results": {"notes": ["The remaining notes are on the crystal's structure and ground state.", "The crystal's relaxation moved far from the starting structure.", "Another structure of this formula, one from Alexandria in space group Pnnm, lies 7 meV per atom below the crystal.", "In its magnetic order, a distortion shifts atoms by up to 0.01 Å, which is averaged out in the structure that is given.", "The electrons with a U may settle in several states, and this is the lowest that a search found in this cell.", "In our tests on oxides of tetravalent or pentavalent Cr, so narrow a gap in r²SCAN with a U was typically a quarter of HSE06's. So it may be several times too narrow, though the only one that we could set against measurement was too wide."]}, "run_times": {"this_property": ["Our DFT code, r²SCAN+U+rVV10 single point with density of states (22 atoms, 120 k-points, 660-point k-mesh for the density of states, spin-polarised): 3.5 min on 16 vCPUs (AMD EPYC)."]}}